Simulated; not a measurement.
{"formula": "YRu", "space_group": "P6_3/mmc", "property": "electric field gradients and quadrupole couplings", "method": {"name": "r²SCAN", "program": "dft", "known_error": "In our tests on 74 crystals, 83 quadrupole couplings of various elements lay typically 10% from the measured ones, and within 25% four times in five, though small ones can be far off."}, "notes": ["The gradients are for atoms at rest. Vzz is the tensor's principal value of largest size. A coupling is the size of eQVzz/h, for the isotope's tabulated quadrupole moment Q (Stone, IAEA, INDC(NDS)-0833, 2021)."], "caution": "Some of these results are doubtful; see the notes after them.", "structure": {"cell": {"a": 4.711, "c": 4.779}, "sites": [["Y", "2c", "1/3", "2/3", 0.25], ["Ru", "2a", 0, 0, 0]], "relaxed_in": "r²SCAN", "starting_structure": "a calculated one from the Open Quantum Materials Database"}, "values": {"sites": {"Y": {"Vzz_1e21_V_per_m2": 6.93, "asymmetry": 0.0}, "Ru": {"Vzz_1e21_V_per_m2": 9.97, "asymmetry": 0.0, "Vzz_axis": "along c (towards a neighbouring Ru)", "isotope": "101Ru", "quadrupole_coupling_size_MHz": 111, "highest_NQR_line_MHz": 33.3}}}, "ground_state": {"method": "r²SCAN", "program": "dft", "energy_above_hull_meV_per_atom": 42, "magnetic_order": "none"}, "notes_on_the_results": {"notes": ["At Ru, a coarser mesh of k-points changes the gradient by 6%.", "By Löwdin's projections, Ru's d orbitals hold 7.50 electrons, and dxy + dx²−y² − (dxz + dyz)/2 − dz² is +0.45, with z along the axis of Vzz. These counts move charge from anions to cations, so they compare only between sites with like neighbours, and to about 0.03 electron. A positive imbalance makes Vzz more positive, but uneven p orbitals, which aren't counted, often outweigh it.", "At Y, a coarser mesh of k-points may change the gradient by up to a quarter, or by 0.04 × 10²¹ V/m² where it is small."]}, "run_times": {"this_property": ["r²SCAN single point with electric field gradients (4 atoms, 24×24×24 k-mesh): 6 s on 16 vCPUs (AMD EPYC).", "r²SCAN single point with electric field gradients (4 atoms, 17×17×17 k-mesh): 26 s on 4 vCPUs (Intel Xeon).", "r²SCAN single point (4 atoms, 14×14×14 k-mesh): 23 s on 4 vCPUs (Intel Xeon).", "Together these used 4.9 vCPU-minutes."]}}